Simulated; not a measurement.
{"property": "binding of a point defect to a dislocation", "host": "ZnSe", "host_structure": "zinc-blende", "dislocation": "30° Shockley partial", "burgers_vector": "1/6⟨112⟩, 2.31 Å long", "line": "⟨110⟩", "glide_plane": "{111}", "core": "Zn core", "form": "glide set, unreconstructed", "defect": "Sn in place of Zn", "series": ["Substitutes for Zn, and its vacancy, at the 30° Shockley partial (Zn core) in ZnSe, by defect", "Sn in place of Zn at the dislocations of ZnSe, by dislocation"], "definition": "The defect's energy in the perfect crystal less that at its best place found at the core, each over the same cell without it, so that a positive value means attraction. The defect is defined by the atoms added and removed, and may take any shape. The main value has the Fermi level at the middle of each method's own gap, and on each side the charge that HSE06 makes stable there, among those found. The cores' own bands keep their filling.", "cell": "A periodic cell of 576 atoms, 16.0 Å long along the line, has two straight dislocations of opposite sign, joined by a ribbon of intrinsic stacking fault. Each lies 19 Å from the nearest other, and the cell was strained to cancel its mean stress, except along the line. The two cores are chemically unlike, and can carry opposite charges, which shifts each one's electrostatic potential. One dislocation takes the defect.", "method": "Plane-wave PAW DFT in our DFT code, at 0 K, with no vibrations or spin–orbit coupling. Every run has a cutoff of 330 eV (the middle of its fade, and below the program's default for many elements), with our DFT code's larger frozen core for Se, and Gaussian smearing of 0.01 eV. r²SCAN relaxed the structures, at its own lattice. The values in HSE06 and a dielectric-dependent r²SCAN hybrid (15.6% exact exchange, which is 1/ε∞ in r²SCAN) are single points on those. Each supercell's energy follows our DFT code's search for lower electronic states, magnetic ones included. The reference is a perfect supercell of 576 atoms with the same length along the line. Forces are under 0.02 eV/Å, at the k-point (¼, ¼, ¼). Charged cells have Kumagai and Oba's correction, with r²SCAN's static permittivity (a mean of 9.5), and the two cells are aligned by the potential at the atoms farthest from the cores. A charge counts only where our own test finds its carriers bound to the defect, and not spread through the cell or along a core. A carrier that only a hybrid's own relaxation would trap is missed.", "search": "At the core the learned potential PET-MAD made 56 relaxations, from unlike sites and from random leaps. At each charge of the main search another learned potential relaxed 36 starts. DFT relaxed 27 structures: the lowest of those and some sites picked for their strain or bonding, and at other charges its own lowest and some with a bond opened, and some for their likeness to the crystal's best. The perfect crystal was searched likewise, with 8 in DFT.", "known_errors": "This kind of calculation missed its small check against measurements. In Si, r²SCAN binds neutral O 44% and neutral B 90% more strongly than measured, and neutral Au 53% more weakly, though measurements average over sites. A weaker check of sites, mostly against images of nitride alloys, passed with 9 of 10: in eight cases in GaN, AlN and diamond (four from one experiment) r²SCAN puts the solute on the observed side of the core, as its size alone would, and in GaN it picks the dislocation that gathers more Al, but not the one that gathers more Mg. Binding energies in other hosts, and the charge levels, are unchecked. In 15 repeats, a cell with 1.8 times the atoms changed r²SCAN's binding by 0.025 eV (3%) on average, and by up to 0.08 eV (20%) for a charged dopant in GaAs. In 5, a longer line changed it by 0.016 eV (1%) on average. In 29 random cases, two searches from different seeds, one twice as wide and neither with exchanges of atoms, gave main values within 0.05 eV in 25. For a vacancy and an interstitial in SiC they differed by 0.6 and 0.7 eV (19 and 66%). In 6 cases the energy at some charge differed by over 0.1 eV, so the other charges and the levels are less sure. On 67 bindings in 14 semiconductors, r²SCAN in VASP differed by 0.024 eV (2%) on average, and at most by 0.18 eV (43%), for Cu in InP. That leaves out five in which VASP ended in another spin state, and those in which it gave no value. In 58 tests of r²SCAN, PBEsol and RPBE on small cells, these settings gave forces within 0.5% of those at 600 eV with the default cores.", "charge": {"at_the_core": 0, "in_the_perfect_crystal": 1}, "binding_energy_eV": {"r²SCAN": 1.3, "HSE06": 1.26, "dielectric-dependent r²SCAN hybrid": 1.32}, "by_charge": {"+2": {"r²SCAN at the core": "4 Se at 2.54–2.58 Å, 0.0 μB, but not stable while the clean core is neutral, so the core itself may hold these carriers", "r²SCAN in the perfect crystal": "4 Se at 2.56 Å, 0.0 μB"}, "+1": {"r²SCAN at the core": "4 Se at 2.65–2.73 Å, 1.0 μB, and metastable, as freeing carriers to a band gains 0.61 eV", "r²SCAN in the perfect crystal": "4 Se at 2.69–2.70 Å, 1.0 μB"}, "0": {"r²SCAN at the core": "3 Se + 1 Zn at 2.62–2.73 Å, 0.0 μB", "r²SCAN in the perfect crystal": "4 Se at 2.81–2.83 Å, 0.0 μB", "binding_eV": {"r²SCAN": 1.49, "HSE06": 1.53}}, "−1": {"r²SCAN at the core": "1 Zn + 3 Se at 2.68–2.80 Å, 1.0 μB, but not stable while the clean core is neutral, so the core itself may hold these carriers", "r²SCAN in the perfect crystal": "not calculated"}, "−2": {"r²SCAN at the core": "4 Se + 2 Zn at 2.70–3.29 Å, 0.0 μB, but not stable while the clean core is neutral, so the core itself may hold these carriers", "r²SCAN in the perfect crystal": "leaves electrons in a band"}}, "charge_levels": {"about": "Transitions between the charges that count, in eV above the perfect crystal's valence edge, so with no shallow, hydrogen-like ones. HSE06 has only the charges that r²SCAN makes stable, or nearly so, in or near its gap, at the core or in the crystal. The core's are given only within the window in which the clean core stays neutral, as judged by the clean array's bands and by opening or forming a bond to trap two carriers, with like trials of one.", "r²SCAN": {"crystal's_gap": 1.88, "in_the_perfect_crystal": {"+2/+1": 0.77, "+1/0": 1.12}, "window": [0.57, 1.56], "at_the_core": "none found", "binding_eV_with_the_Fermi_level_at_the_window's_ends": [0.73, 1.49]}, "HSE06": {"crystal's_gap": 2.42, "in_the_perfect_crystal": {"+2/+1": 1.21, "+1/0": 1.49}, "window": [0.62, 2.0], "at_the_core": "none found", "binding_eV_with_the_Fermi_level_at_the_window's_ends": [0.07, 1.54]}}, "by_place": {"about": "r²SCAN's binding at each unlike place that it relaxed, with the charge 0 there and in the perfect crystal.", "columns": ["x from the core's middle (Å)", "y", "the clean site's volume (% over the crystal's)", "nearest atoms", "binding (eV)"], "rows": [[0.0, 0.2, 14.5, "3 Se + 1 Zn at 2.62–2.73 Å", 1.49], [0.0, 0.2, 14.5, "3 Se + 1 Zn at 2.61–2.71 Å", 1.47], [3.1, 0.0, -1.0, "3 Se at 2.69–2.76 Å", 1.02], [-1.0, 3.2, -2.3, "3 Se at 2.68–2.73 Å", 0.19], [-4.2, 3.4, -1.3, "4 Se at 2.77–2.84 Å", 0.05], [-9.9, -9.9, 0.0, "4 Se at 2.81–2.83 Å", 0.01, "between the dislocations"]]}, "structures_in_r²SCAN": {"about": "Of the main states. Atoms are given in Å from the guest, with z along the line, and at the core y normal to {111}. The crystal's nearest neighbours are 2.45 Å apart. A Löwdin charge depends on its basis, and suits only a comparison of the two places.", "clean_core": {"period_ang": 4.01, "in_8.01_ang_of_line": {"rings_of_3_4_5_or_7_atoms": {}, "atoms_without_their_four_usual_neighbours": {"Zn bonded to 3 Se": 2}}, "shortest_and_longest_bonds_ang": {"Zn–Se": [2.36, 2.52]}, "least_and_greatest_bond_angle_deg": [94, 125]}, "at_the_core": {"ang_from_the_core's_middle": 0.2, "side": "level with its middle", "clean_site's_Voronoi_volume_percent_over_the_crystal's": 14.5, "clean_site's_neighbours": {"Se": 3}, "nearest_atoms": "3 Se + 1 Zn at 2.62–2.73 Å", "ang_off_its_site": 0.98, "host_atoms_that_moved_over_0.3_bonds": 0, "Lowdin_charge_e": 0.16, "moment_added_to_the_cell_muB": 0.0, "atoms": ["Sn 0.00 0.00 0.00", "Se 2.26 -1.16 0.61", "Se 0.04 2.41 1.05", "Se -2.01 -1.05 1.42", "Zn -0.07 -0.01 -2.72", "Zn -3.32 -0.26 -0.64", "Zn -1.15 3.22 -0.97", "Se -2.19 -1.12 -2.67", "Zn 3.31 -0.29 -1.49", "Se -0.02 2.38 -3.00", "Zn 2.39 3.13 0.79", "Zn 1.87 -3.64 0.17", "Se -3.37 2.20 -0.79", "Se 1.98 -1.07 -3.47", "Se 3.41 2.18 -1.23", "Zn 3.34 -0.17 2.64", "Se -0.51 -4.26 -0.23", "Zn -1.76 -3.55 1.73"]}, "in_the_perfect_crystal": {"nearest_atoms": "4 Se at 2.69–2.70 Å", "ang_off_its_site": 0.01, "host_atoms_that_moved_over_0.3_bonds": 0, "Lowdin_charge_e": 0.49, "moment_added_to_the_cell_muB": 1.0, "guest's_Hirshfeld_moment_muB": 0.19, "charge_correction_eV": 0.08, "atoms": ["Sn 0.00 0.00 0.00", "Se 1.28 -0.91 -2.19", "Se 1.28 -0.91 2.19", "Se 0.01 2.70 0.00", "Se -2.54 -0.91 0.00", "Zn -0.02 0.01 4.10", "Zn -0.02 0.02 -4.10", "Zn -3.54 0.01 2.08", "Zn -1.20 3.34 2.08", "Zn -3.55 0.01 -2.08", "Zn -1.20 3.34 -2.08", "Zn 2.41 3.34 0.00", "Zn -2.34 -3.39 0.00", "Zn 3.59 0.02 -2.03", "Zn 3.59 0.01 2.03", "Zn 1.18 -3.39 -2.03", "Zn 1.18 -3.39 2.03"]}}, "run_times": ["r²SCAN relaxation of the host alone in the dipole's cell, with a search for lower electronic states, in our DFT code (576 atoms): 45 s on one H100.", "a search of a defect's sites and shapes, with the learned potential PET-MAD, 2 runs (576 atoms): 210 to 246 s each on 16 vCPUs (AMD EPYC).", "r²SCAN relaxation of the defect in the dipole's cell, with a search for lower electronic states, in our DFT code, 27 runs (576 atoms): 47 to 280 s each on one H100.", "relaxations with a learned potential, and not DFT, 9 runs (576 atoms): 3 to 14 s each on one shared H100.", "r²SCAN relaxation of the host after the guest has left, in the dipole's cell, with a search for lower electronic states, in our DFT code, 4 runs (576 atoms): 49 to 63 s each on one H100.", "HSE06 single point of the defect in the dipole's cell, with a search for lower electronic states, in our DFT code, 3 runs (576 atoms): 98 to 101 s each on one H100.", "HSE06 single point of the host alone in the dipole's cell, with a search for lower electronic states, in our DFT code (576 atoms): 102 s on one H100.", "r²SCAN relaxation of carriers that the clean core traps, in the dipole's cell, with a search for lower electronic states, in our DFT code, 6 runs (576 atoms): 46 to 294 s each on one H100.", "HSE06 single point of carriers that the clean core traps, in the dipole's cell, with a search for lower electronic states, in our DFT code (576 atoms): 100 s on one H100.", "dielectric-dependent r²SCAN hybrid single point of the defect in the dipole's cell, with a search for lower electronic states, in our DFT code (576 atoms): 135 s on one H100.", "dielectric-dependent r²SCAN hybrid single point of the host alone in the dipole's cell, with a search for lower electronic states, in our DFT code (576 atoms): 134 s on one H100.", "r²SCAN relaxation of the host alone in the perfect supercell, with a search for lower electronic states, in our DFT code (576 atoms): 46 s on one H100.", "r²SCAN relaxation of the defect in the perfect supercell, with a search for lower electronic states, in our DFT code, 8 runs (576 atoms): 48 to 129 s each on one H100.", "HSE06 single point of the defect in the perfect supercell, with a search for lower electronic states, in our DFT code, 3 runs (576 atoms): 94 to 103 s each on one H100.", "HSE06 single point of the host alone in the perfect supercell, with a search for lower electronic states, in our DFT code (576 atoms): 96 s on one H100.", "dielectric-dependent r²SCAN hybrid single point of the defect in the perfect supercell, with a search for lower electronic states, in our DFT code (576 atoms): 159 s on one H100.", "dielectric-dependent r²SCAN hybrid single point of the host alone in the perfect supercell, with a search for lower electronic states, in our DFT code (576 atoms): 143 s on one H100."]}